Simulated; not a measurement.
{"formula": "Pr2O2Se", "space_group": "P-3m1", "property": "surface energy and band edges", "of": {"face": "(0 1 -1 1)", "termination": "O, with Pr at 0.78 Å beneath it as cut"}, "method": {"name": "r²SCAN on a slab, with HSE06 for the band edges that are marked so", "program": "our DFT code", "known_error": "In our tests on ten faces, ionisation energies were on average 0.4 eV off in HSE06 and 0.8 in r²SCAN, and up to 1.1 and 1.7 too low (MgO), and seven faces' affinities 0.3 and 0.4 eV off on average, and up to 0.9 and 1.2; the surface energy is untested."}, "notes": ["The band edges are the crystal's own, and leave out the face's states in the gap.", "The cut breaks 6.2 Pr–O (2.42 Å) and 6.2 Pr–Se (3.11 Å) bonds per nm², for the two new faces together.", "The band edges leave out the 4f levels of Pr, which may really lie in the gap and set the ionisation energy or the affinity.", "The slab is bare and stoichiometric. A learned potential (PET-OMat) chose its cut and starting positions, from which r²SCAN relaxed it, with its middle held. A reconstruction may have been missed.", "The remaining notes are on the crystal's structure and ground state.", "Pr is calculated as trivalent, with its 4f electrons held in the core, so their moment and levels are left out. Its PAW file is pslibrary's, regenerated with an added f projector that was set by agreement with VASP.", "Pr's filled 4f level can really lie above the anions' bands, and narrow the gap greatly.", "The gap in r²SCAN is usually too narrow, unless a real 4f level lies inside it."], "caution": "The crystal's structure or ground state is in some doubt; see the notes after the results.", "values": {"surface_energy_J_per_m2": 0.65, "ionisation_energy_eV": 5.05, "electron_affinity_eV": 2.52, "ionisation_energy_hse06_eV": 5.37, "electron_affinity_hse06_eV": 2.22, "gap_at_face_eV": 2.32, "filled_surface_states_above_valence_top_eV": 0.21, "tensile_surface_stress_averaged_over_directions_N_per_m": 1.1, "outer_atoms_move_out_from_slab_middle_A": {"O": -0.23}}, "structure": {"cell": {"a": 4.047, "c": 7.104}, "sites": [["Pr", "2d", "1/3", "2/3", 0.288], ["O", "2d", "1/3", "2/3", 0.6256], ["Se", "1a", 0, 0, 0]], "relaxed_in": "r²SCAN", "starting_structure": "a measured one from the Crystallography Open Database", "slab": {"atoms": 35, "thickness_A": 22.0, "surface_cell": {"a": 4.05, "b": 8.18, "gamma": 104.3}}}, "ground_state": {"method": "r²SCAN", "program": "our DFT code", "energy_above_hull_meV_per_atom": 0, "magnetic_order_without_4f_moments": "none"}, "notes_on_the_results": {"notes": ["The remaining notes are on the crystal's structure and ground state.", "Learned potentials relaxed some other structures of this formula and put them higher, and DFT didn't calculate them, so one may still be lower."]}, "run_times": {"this_property": ["The learned potential PET-OMat, first guess at the structure, which DFT may not use (5 atoms): 6 s on 4 vCPUs (AMD EPYC).", "The learned potential PET-OMat, screening and relaxations of candidate slabs, 3 runs (at most 128 atoms): from 20 s (1 face) to 1.7 min (12 faces) on 16 vCPUs, summing to 2.8 min.", "Our DFT code, r²SCAN relaxation in a fixed cell, 4 runs (cell with vacuum): from 18 s (25 atoms, 8 k-points, 5 steps) to 29 s (35 atoms, 8 k-points, 6 steps) on 16 vCPUs (AMD EPYC), summing to 97 s.", "Our DFT code, r²SCAN relaxation in a fixed cell, 2 runs (16 k-points, cell with vacuum): 12 s (15 atoms, 2 steps) and 13 s (10 atoms, 4 steps) on 4 vCPUs (AMD EPYC).", "Our DFT code, r²SCAN single point, 9 runs: from 5 s (5 atoms, 100 k-points) to 36 s (25 atoms, 15 k-points, cell with vacuum) on 4 vCPUs (AMD EPYC), summing to 2.3 min.", "Our DFT code, r²SCAN single point, 3 runs (cell with vacuum): from 11 s (40 atoms, 9 k-points) to 25 s (60 atoms, 9 k-points) on 16 vCPUs (AMD EPYC), summing to 57 s.", "Our DFT code, r²SCAN single point with band energies, 2 runs (cell with vacuum): 47 s (35 atoms, 15 k-points, bands at 32 k-points) and 48 s (60 atoms, 9 k-points, bands at 16 k-points) on 16 vCPUs (AMD EPYC).", "Our DFT code, r²SCAN single point with band energies, 3 runs: from 6 s (5 atoms, 75 k-points, bands at 1 k-point) to 17 s (15 atoms, 25 k-points, bands at 16 k-points, cell with vacuum) on 4 vCPUs (AMD EPYC), summing to 30 s.", "Our DFT code, HSE06 single point, 4 runs: from 16 s (5 atoms, 144 k-points) to 13 min (40 atoms, 4 k-points, cell with vacuum) on 16 vCPUs (AMD EPYC), summing to 19 min.", "Together these used 7.1 vCPU-hours.", "These runs were for 3 cuts of its faces together."]}}